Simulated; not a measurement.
{"formula": "LaCu9Sn4", "space_group": "I4/mcm", "property": "relaxed structure and formation energy", "method": {"name": "r²SCAN", "program": "dft", "known_error": "On alloys and other crystals with few anions or none in our tests, it missed measured formation enthalpies by 0.05 eV per atom and volumes by 1.5% on average. Its competing phases and elements may have used any of our builds. Put on one zero, their energies agreed within 0.13 meV per atom in nine of ten, but about one magnetic run in fifty ended in another state."}, "notes": ["A learned potential took the relaxation's first steps, and DFT finished it. No distortion of lower symmetry was looked for, except any that an order of spins or orbitals brings, so the crystal may be unstable against one.", "The values with spin–orbit coupling rest on a further run, with no atom moved. All the others leave it out.", "The hull is built from a list of measured and predicted phases of these elements, in the same method. Most of those were relaxed by a learned potential and then loosely by DFT, which in a few left the potential's cell as it was.", "In our tests the cohesive energies of 22 transition metals missed by 0.4 eV per atom on average, and a compound carries its elements' errors in proportion.", "The states at the Fermi level are averaged over about 0.1 eV.", "A label such as Cu1 counts that element's sites, in the structure's order.", "The formation energy is relative to double hcp La, fcc Cu and grey Sn.", "r²SCAN puts grey tin, the reference for Sn, about 0.1 eV per atom too far below white tin, the metal (against the real difference in Mehl et al., arXiv:2010.07168). So a metal's formation energy can be about 0.1 eV too high for each Sn atom, as our fit to measured intermetallics also finds, with a wide scatter. That changes its energy above the hull only where elemental Sn is a competing phase."], "caution": "Some of these results are doubtful; see the notes after them.", "structure": {"cell": {"a": 8.59, "c": 12.358}, "sites": [["La", "4a", 0, 0, 0.25], ["Cu", "4d", 0, 0.5, 0], ["Cu", "16k", 0.0545, 0.2008, 0], ["Cu", "16l", 0.1083, 0.6083, 0.3267], ["Sn", "16l", 0.1848, 0.6848, 0.1265]], "relaxed_in": "r²SCAN", "before_relaxation": {"source": "a guess, made by putting other elements into another crystal's structure, and relaxing or resizing it with learned potentials", "space_group": "I4/mcm", "cell": {"a": 8.57, "c": 12.35}, "sites": [["La", "4a", 0, 0, 0.25], ["Cu", "4d", 0, 0.5, 0], ["Cu", "16k", 0.0536, 0.2006, 0], ["Cu", "16l", 0.1079, 0.6079, 0.3267], ["Sn", "16l", 0.1852, 0.6852, 0.1267]]}}, "values": {"formation_energy_eV_per_atom": -0.186, "energy_above_hull_meV_per_atom": 0, "cohesive_energy_eV_per_atom": 3.9, "band_gap_eV": 0.0, "states_at_fermi_level_per_eV_per_atom": 0.23, "unenhanced_sommerfeld_coefficient_mJ_per_K2_per_mol_of_atoms": 0.53, "density_g_per_cm3": 8.64, "volume_Å3_per_atom": 16.28, "magnetic_order": "none", "formation_energy_with_spin_orbit_eV_per_atom": -0.185, "band_gap_with_spin_orbit_eV": 0.0, "states_at_fermi_level_with_spin_orbit_per_eV_per_atom": 0.23, "dimensions_of_bonding": 3, "is_polar": false, "nearest_neighbours_Å": {"Cu–Cu": 2.51, "Cu–Sn": 2.58, "La–Sn": 3.49}, "neighbours": {"La": "8 Sn at 3.49 Å and 16 Cu (8 at 3.57 and 8 at 3.62 Å)", "Cu1": "8 Cu (4 at 2.51 and 4 at 2.61 Å) and 4 Sn at 2.74 Å [icosahedron]", "Cu2": "6 Cu at 2.53 to 2.97 Å, 4 Sn (2 at 2.73 and 2 at 2.76 Å) and 2 La at 3.57 Å", "Cu3": "6 Cu at 2.51 to 2.74 Å, 4 Sn (1 at 2.58, 1 at 2.64 and 2 at 2.67 Å) and 2 La at 3.62 Å", "Sn": "9 Cu at 2.58 to 2.76 Å, 2 Sn at 3.13 and 3.44 Å and 2 La at 3.49 Å"}, "lowest_mixture_of_other_formulas": [{"formula": "Cu", "share_of_atoms": 0.5}, {"formula": "LaCu2Sn2", "space_group": "P4/nmm", "share_of_atoms": 0.357, "formation_energy_eV_per_atom": -0.501, "structure_is_from": "the Materials Project"}, {"formula": "Sn", "share_of_atoms": 0.143}], "energy_above_that_mixture_meV_per_atom": -7}, "notes_on_the_results": {"notes": ["Learned potentials relaxed some other structures of this formula and put them higher, and DFT didn't calculate them, so one may still be lower.", "The relaxed crystal is itself among the listed phases, one built by analogy with a form of NdCu₉Sn₄.", "No lower state came from starting with parallel spins."]}, "run_times": {"relaxation_and_ground_state": ["The learned potential PET-MAD, first guess at the structure, which DFT may not use (28 atoms): 12 s on 4 vCPUs (Intel Xeon).", "r²SCAN single point, 2 runs (28 atoms): 24 s (75 k-points, light settings) and 27 s (3×3×3 k-mesh, spin-polarised) on 4 vCPUs (Intel Xeon).", "r²SCAN single point, 3 runs (28 atoms): from 18 s (200 k-points) to 23 s (75 k-points, spin-polarised, light settings) on 16 vCPUs (Intel Xeon), summing to 61 s.", "r²SCAN relaxation (28 atoms, 5×5×5 k-mesh, 4 steps): 10 s on 16 vCPUs (AMD EPYC).", "r²SCAN single point with band energies (28 atoms, 5×5×5 k-mesh, bands at 59 k-points): 18 s on 16 vCPUs (AMD EPYC).", "r²SCAN single point with density of states (28 atoms, 75 k-points, 600-point k-mesh for the density of states): 12 s on 16 vCPUs (AMD EPYC).", "r²SCAN+SOC single point with density of states (28 atoms, 75 k-points, 600-point k-mesh for the density of states): 1.9 min on 16 vCPUs (Intel Xeon).", "Together these used 61 vCPU-minutes."]}}